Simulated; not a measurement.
{"title": "On chlorinated monoclinic HfO₂(-111), with 9.2 Cl per nm², one Hf atom takes 1 acnac in exchange for the surface's halide", "sort": "ligand exchange", "process": "A model of a step in thermal atomic layer etching. Materials and reagents are varied systematically, so this pair needn't be a known or workable etch.", "surface": "chlorinated monoclinic HfO₂(-111), with 9.2 Cl per nm². The reacting atom is one of the top Hf atoms, chosen for its bonds to Cl. As prepared it has 4 O and 3 Cl as neighbours, of which no Cl is terminal. But the starting surface here is a rebuilt form that a search found, 0.76 eV below the prepared one in r²SCAN+rVV10, in which the Hf atom has already come out onto the surface, 3.2 Å from its site, and has 5 Cl and 1 O as neighbours. Some O and Cl have also changed sites.", "notation": "Each energy is that of its equation's right side less the left, so it's negative where energy is released. What isn't in square brackets is a gas. acnac is 4-iminopent-2-en-2-olate.", "series": [{"series": "On chlorides, heavier halides and chlorinated surfaces, a metal atom takes 1 acnac in exchange for the surface's halide", "what_changes": "the surface", "here": "chlorinated monoclinic HfO₂(-111), with 9.2 Cl per nm²"}, {"series": "On chlorinated monoclinic HfO₂(-111), with 9.2 Cl per nm², one Hf atom takes 1 of an anionic ligand in exchange for the surface's halide", "what_changes": "the ligand", "here": "acnac"}, {"series": "On chlorinated monoclinic HfO₂(-111), with 9.2 Cl per nm², one Hf atom takes one acnac after another", "what_changes": "their number", "here": 1}], "method": {"slab": "The slab was cut from the bulk crystal, with 3 trilayers, of which the lowest is held. Some of the top layer's O were each exchanged for two Cl, at places that were sought with the learned potential PET-MAD and ranked in r²SCAN+rVV10. Its back has the same ending, which is held too. For this record DFT relaxed all but the 42 held atoms of the slab's 120 (Hf₃₆O₆₀Cl₂₄), in a periodic cell of 11.87 by 12.09 Å at 114° (1.31 nm²) that is 30 Å high.", "dft": "Plane-wave PAW DFT in our DFT code, with a cutoff of 570 eV (around which the plane waves fade out), the Γ point alone, Gaussian smearing of 0.02 eV and a dipole correction. Each gas is one molecule in a box, at the same cutoff. Structures were converged on r²SCAN+rVV10's own forces, to 0.03 eV/Å unless a doubt says otherwise, by our optimiser, in which a learned potential only chooses the next point. Each energy is then a single point with a search for lower electronic states, magnetic ones included. The values in HSE06-D3(BJ), rev-vdW-DF2, RPBE and ωB97M-V are such single points on r²SCAN+rVV10's structures, and not those methods' own minima or saddles. RPBE has no dispersion term, so can put a state that dispersion binds, as it does a large adsorbed molecule, far too high.", "search": "Each changed surface was searched with the potential PET-MAD-S 1.6, learned from r²SCAN without spin, with D3(BJ) added, in 288 to 528 relaxations from random starts, short hot dynamics, ligands placed anew and hops of anions. Only forms in which every ligand is whole and bonded to the reacting atom, and no other metal atom has moved by over 1.6 Å, were counted. Those counts include a deeper search, from new starts and with more moves of anions, for the starting surface, the surface with 1 acnac on its Hf atom and 1 Cl fewer and the surface without its Hf atom and 4 Cl. The prepared surface stays the start unless DFT puts another form over 0.1 eV lower. The vacancy was also searched without the limit on moves, which gained 0.1 eV at most. More starts were then made from these states' forms and their relatives' (with other ligands, or more or fewer, on this slab or a like one), and most were first relaxed and ranked with a second learned potential. Such a start led DFT to the given form of [the starting surface] and [the surface with 1 acnac on its Hf atom and 1 Cl fewer]. This record's counts and times leave out that ranking, and the starts that weren't kept. Molecules' shapes and spins were searched with the learned potential OrbMol-v2. DFT relaxed the lowest one or few of each, and its own lowest is given. A lower form may exist."}, "known_errors": ["This sort missed our check against the temperatures at which chlorosilanes and TiCl₄ begin to etch fluoride powders, which tests only an order. Over 17 cases, the energy of an atom's whole removal from one flat face in r²SCAN+rVV10 put 28 of 38 like pairs (74%) in the measured order, where the mark was 75% and chance gives 50%. Those cases rest on seven slabs, and no other ligand or sort of surface was tested.", "A search with twice the effort and another seed led DFT to a form of one of the changed surfaces over 0.1 eV lower in 11 of 46 repeated cases (by up to 1.33 eV). Those repeats were made without any deeper search. On halides, slabs with 1.5 to 2.1 times the atoms changed 12 cases' energies by 0.076 eV on average (2.1% of their mean size), and by at most 0.22. VASP, on the same structures and where it found the same total moments, changed 26 cases' energies by 0.035 eV on average (1.3% of their mean size), and by at most 0.18. A finer k-mesh changed 24 cases' energies by 0.007 eV on average (0.2% of their mean size), and by at most 0.08.", "With two or more ligands on the atom, one search alone can miss a far lower form. ", "Molecules and crystals passed our check of the changes between like cases, against measured or tabulated enthalpies, which include the vibrations that these energies lack. r²SCAN+rVV10's mean errors, with their shares of the enthalpies' mean size, were 0.17 eV (5%) for 19 sublimations of halides, 0.10 eV (9%) for 13 gaseous dimers and adducts, 0.31 eV (33%) for 9 gas reactions that each exchange two to four F for Cl (half of it from InF₃ alone) and 0.33 eV (35%) for 4 reactions that form gaseous acetylacetonates. In the first two groups its values mostly lie above the enthalpies. On r²SCAN+rVV10's structures the four shares were 4, 8, 50 and 52% in HSE06-D3(BJ); 11, 10, 39 and 46% in rev-vdW-DF2; 43, 42, 41 and 53% in RPBE; 4, 5, 35 and 24% in ωB97M-V.", "Energies are electronic ones, extrapolated to no smearing, with no zero-point, thermal or entropy terms and no spin–orbit coupling. They hold for this slab and coverage, and the slab's size wasn't varied for this case.", "These are differences between minima. No barrier was calculated, nor any decomposition of the ligands, and each gas is the one written molecule, though some would condense or form larger ones."], "doubts": ["Its Cl are crowded, as close as about 3 Å, so taking one off also releases strain."], "values": [{"quantity": "energy to take up the last ligand from its acid", "definition": "[the starting surface] + Hacnac → [the surface with 1 acnac on its Hf atom and 1 Cl fewer] + HCl", "eV": {"r²SCAN+rVV10": -0.53, "HSE06-D3(BJ)": -0.49, "rev-vdW-DF2": -0.42, "RPBE": 0.2, "ωB97M-V": -0.68}, "agreement": "The 4 methods with dispersion agree on the sign, and span 0.26 eV, or 49% of r²SCAN+rVV10's value. RPBE, without dispersion, has the opposite sign to r²SCAN+rVV10."}, {"quantity": "energy for the atom to leave with its ligands", "definition": "[the surface with 1 acnac on its Hf atom and 1 Cl fewer] → [the surface without its Hf atom and 4 Cl] + HfCl₃(acnac)", "eV": {"r²SCAN+rVV10": 2.35, "HSE06-D3(BJ)": 2.6, "rev-vdW-DF2": 1.91, "ωB97M-V": 2.68}}, {"quantity": "energy for the atom to leave as its plain halide", "definition": "[the starting surface] → [the surface without its Hf atom and 4 Cl] + HfCl₄", "eV": {"r²SCAN+rVV10": 2.27, "HSE06-D3(BJ)": 2.53, "rev-vdW-DF2": 1.85, "RPBE": 0.02, "ωB97M-V": 2.51}, "agreement": "The 4 methods with dispersion agree on the sign, and span 0.68 eV, or 30% of r²SCAN+rVV10's value."}, {"quantity": "energy of the whole removal from this site", "definition": "[the starting surface] + Hacnac → [the surface without its Hf atom and 4 Cl] + HfCl₃(acnac) + HCl", "eV": {"r²SCAN+rVV10": 1.82, "HSE06-D3(BJ)": 2.11, "rev-vdW-DF2": 1.49, "RPBE": -0.06, "ωB97M-V": 2.0}, "agreement": "The 4 methods with dispersion agree on the sign, and span 0.62 eV, or 34% of r²SCAN+rVV10's value. RPBE, without dispersion, has the opposite sign to r²SCAN+rVV10."}], "notes": ["Around the vacancy, 1 of the surface's own O has changed site. That state's energy includes this, on which the methods can differ much."], "states": {"about": "All of these are r²SCAN+rVV10's, unless a key names another method. An atom's number is its place in the cell, and a bonded neighbour is any atom within about 1.3 times the sum of the covalent radii. A slab's gap and edges are those of the whole thin slab at its k-points, surface states and underside included, so they aren't the material's own. Where a molecule has no bound empty level, its LUMO is a state of its box. The dipole is the whole cell's, and is positive where its positive end is on top. Numbers differ from state to state. Positions are those of the reacting atom, its ligands and their bonded neighbours, or of the atoms around a vacancy, with the vacuum along +z.", "each": [{"state": "the starting surface", "formula": "Hf₃₆O₆₀Cl₂₄", "other_starts_relaxed_by_dft_lie_higher_by_eV": [0.72, 0.72, 0.75, 0.76], "bonded_neighbours_Å": {"Hf107": "O104 2.06, Cl109 2.29, Cl110 2.34, Cl120 2.50, Cl114 2.52, Cl116 2.86"}, "bonds_that_tie_it_to_the_surface_Å": {"Hf107": [2.06, 2.5, 2.52, 2.86]}, "bader_charges_e": {"Hf107": 2.5}, "gap_eV": {"r²SCAN+rVV10": 3.55, "HSE06-D3(BJ)": 4.51}, "band_edges_from_the_vacuum_eV": {"r²SCAN+rVV10": {"highest_filled": -7.9, "lowest_empty": -4.36}, "HSE06-D3(BJ)": {"highest_filled": -8.5, "lowest_empty": -4.0}}, "dipole_e_Å": -0.1, "positions_Å": "O104 6.71 9.08 15.71; Hf107 6.29 8.54 17.65; Cl109 7.94 8.76 19.23; Cl110 4.61 7.65 19.00; Cl114 7.03 6.25 16.92; Cl116 3.93 8.69 16.04; Cl120 5.54 10.93 17.63"}, {"state": "the surface with 1 acnac on its Hf atom and 1 Cl fewer", "formula": "Hf₃₆C₅H₈NO₆₁Cl₂₃", "other_starts_relaxed_by_dft_lie_higher_by_eV": [0.05, 0.09, 0.19, 1.92, 1.96, 1.96, 1.96], "bonded_neighbours_Å": {"Hf107": "O120 2.01, O104 2.06, N126 2.17, Cl110 2.34, Cl119 2.67, Cl113 2.78"}, "bonds_that_tie_it_to_the_surface_Å": {"Hf107": [2.06, 2.67, 2.78]}, "ligands'_bonds_to_metal_atoms_Å": ["acnac: O120–Hf107 2.01, N126–Hf107 2.17"], "rise_from_its_starting_place_Å": 0.24, "bader_charges_e": {"Hf107": 2.6, "O120": -1.25, "N126": -1.33, "sum over the ligands": -0.52}, "gap_eV": {"r²SCAN+rVV10": 3.1, "HSE06-D3(BJ)": 3.94}, "band_edges_from_the_vacuum_eV": {"r²SCAN+rVV10": {"highest_filled": -6.13, "lowest_empty": -3.03}, "HSE06-D3(BJ)": {"highest_filled": -6.6, "lowest_empty": -2.66}}, "dipole_e_Å": 0.86, "positions_Å": "O104 6.79 9.18 15.85; Hf107 6.69 8.87 17.89; Cl110 4.97 7.89 19.15; Cl113 6.97 6.31 16.85; Cl119 5.21 11.05 17.49; O120 7.25 10.25 19.23; C121 8.14 10.49 20.14; C122 8.10 11.87 20.71; C123 9.05 9.54 20.53; C124 9.10 8.27 19.94; C125 10.06 7.28 20.52; N126 8.35 7.92 18.91; H127 8.27 12.59 19.91; H128 7.10 12.07 21.10; H129 8.84 12.01 21.49; H130 9.75 9.77 21.32; H131 9.89 7.20 21.59; H132 9.98 6.30 20.06; H133 11.08 7.64 20.38; H134 8.58 6.98 18.58"}, {"state": "Hacnac", "formula": "C₅H₉NO", "bonded_neighbours_Å": {"H1": "N8 1.02"}, "bader_charges_e": {"H1": 0.51, "O2": -1.21, "N8": -1.28}}, {"state": "HCl", "formula": "HCl", "bonded_neighbours_Å": {"H1": "Cl2 1.28"}, "bader_charges_e": {"H1": 0.29, "Cl2": -0.29}}, {"state": "the surface without its Hf atom and 4 Cl", "formula": "Hf₃₅O₆₀Cl₂₀", "other_starts_relaxed_by_dft_lie_higher_by_eV": [0.0, 0.34, 0.34, 0.5], "bonded_neighbours_Å": {"Cl115": "Hf94 2.48, Hf101 2.60", "O104": "Hf88 1.93, Hf101 1.98", "Hf101": "O104 1.98, O98 1.98, O77 2.00, O93 2.15, O87 2.29, Cl115 2.60", "Hf94": "O99 2.06, O85 2.11, O82 2.12, O93 2.16, O73 2.22, Cl115 2.48, Cl111 2.68", "Cl108": "Hf59 2.53, Hf89 2.55", "Cl109": "Hf95 2.54, Hf100 2.62", "Hf89": "O105 2.04, O80 2.05, O85 2.20, O83 2.25, O71 2.34, Cl114 2.38, Cl108 2.55", "Hf88": "O104 1.93, O84 2.08, O92 2.14, O79 2.20, O72 2.24, O87 2.26, Cl113 2.69"}, "gap_eV": {"r²SCAN+rVV10": 3.48, "HSE06-D3(BJ)": 4.45}, "dipole_e_Å": 0.34, "positions_Å": "Hf88 2.24 9.04 14.48; Hf89 7.80 5.41 14.71; Hf94 8.46 9.37 14.71; Hf101 5.12 10.62 14.81; O104 3.85 9.27 15.52; Cl108 5.81 6.82 13.96; Cl109 3.71 5.14 16.27; Cl115 6.57 9.03 16.29"}, {"state": "HfCl₃(acnac)", "formula": "HfC₅H₈NOCl₃", "bonded_neighbours_Å": {"Hf1": "O5 2.04, N11 2.17, Cl2 2.34, Cl4 2.34, Cl3 2.38"}, "bader_charges_e": {"Hf1": 2.51, "Cl2": -0.64, "Cl3": -0.67, "Cl4": -0.64, "O5": -1.25, "N11": -1.33}, "homo_lumo_gap_eV": {"r²SCAN+rVV10": 3.59, "HSE06-D3(BJ)": 4.36}, "positions_Å": "Hf1 8.45 11.18 10.05; Cl2 10.22 11.70 11.48; Cl3 6.64 11.50 11.56; Cl4 7.89 12.82 8.47; O5 9.68 10.22 8.73; C6 9.86 9.08 8.17; C7 11.02 8.99 7.23; C8 9.03 8.00 8.41; C9 7.94 8.08 9.29; C10 7.12 6.84 9.52; N11 7.61 9.18 9.95; H12 11.12 8.01 6.79; H13 11.94 9.25 7.77; H14 10.90 9.74 6.45; H15 9.22 7.07 7.91; H16 7.47 6.34 10.43; H17 6.07 7.09 9.67; H18 7.21 6.14 8.70; H19 6.79 9.05 10.54"}, {"state": "HfCl₄", "formula": "HfCl₄", "bonded_neighbours_Å": {"Hf1": "Cl5 2.30, Cl4 2.30, Cl2 2.30, Cl3 2.30"}, "bader_charges_e": {"Hf1": 2.39, "Cl5": -0.6}}]}, "run_times": ["r²SCAN+rVV10 relaxation in our DFT code, with the learned potential PET-MAD choosing the steps, 25 runs (115 to 134 atoms): 49 to 254 s each on 16 vCPUs (AMD EPYC, AMD EPYC 9755, Intel Xeon, Intel Xeon 6975P-C).", "r²SCAN+rVV10 single point in our DFT code, with a search for lower electronic states, 25 runs (115 to 134 atoms): 109 to 946 s each on 16 vCPUs (AMD EPYC, AMD EPYC 9755, Intel Xeon).", "search for low forms with the learned potential PET-MAD and D3(BJ), 4 runs (115 to 134 atoms): 2,218 to 3,080 s each on 16 vCPUs (AMD EPYC, Intel Xeon).", "search for low forms with the learned potential PET-MAD and D3(BJ), 3 runs (115 to 120 atoms): 1,703 to 2,134 s each on 32 vCPUs (AMD EPYC, Intel Xeon).", "rev-vdW-DF2 single point in our DFT code, with a search for lower electronic states, 4 runs (115 to 134 atoms): 59 to 196 s each on 16 vCPUs (AMD EPYC, AMD EPYC 9755).", "RPBE single point in our DFT code, with a search for lower electronic states, 4 runs (115 to 134 atoms): 42 to 152 s each on 16 vCPUs (AMD EPYC, AMD EPYC 9755).", "HSE06-D3(BJ) single point in our DFT code, with a search for lower electronic states, 2 runs (120 to 134 atoms): 22 to 27 s each on one H100.", "ωB97M-V single point in our DFT code, with a search for lower electronic states, 2 runs (120 to 134 atoms): 77 to 78 s each on one H100.", "search for a molecule's low forms with the learned potential OrbMol-v2, 4 runs (2 to 19 atoms): 9 to 68 s each on 8 vCPUs (AMD EPYC, Intel Xeon).", "r²SCAN+rVV10 relaxation of a molecule in our DFT code, with the learned potential OrbMol-v2 choosing the steps, 4 runs (2 to 19 atoms): 13 to 52 s each on 16 vCPUs (AMD EPYC, Intel Xeon).", "r²SCAN+rVV10 single point of a molecule in our DFT code, with a search for lower electronic states, 3 runs (2 to 16 atoms): 37 to 53 s each on 8 vCPUs (AMD EPYC).", "rev-vdW-DF2 single point of a molecule in our DFT code, with a search for lower electronic states, 3 runs (2 to 16 atoms): 21 to 33 s each on 8 vCPUs (AMD EPYC).", "RPBE single point of a molecule in our DFT code, with a search for lower electronic states, 3 runs (2 to 16 atoms): 9 to 18 s each on 8 vCPUs (AMD EPYC).", "HSE06-D3(BJ) single point of a molecule in our DFT code, with a search for lower electronic states (16 atoms): 19 s on one H200.", "ωB97M-V single point of a molecule in our DFT code, with a search for lower electronic states, 2 runs (5 to 16 atoms): 16 to 20 s each on one H200.", "HSE06-D3(BJ) single point of a molecule in our DFT code, with a search for lower electronic states (2 atoms): 17 s on 8 vCPUs (AMD EPYC).", "ωB97M-V single point of a molecule in our DFT code, with a search for lower electronic states (2 atoms): 60 s on 8 vCPUs (AMD EPYC).", "HSE06-D3(BJ) single point in our DFT code, with a search for lower electronic states (115 atoms): 23 s on one H200.", "ωB97M-V single point in our DFT code, with a search for lower electronic states (115 atoms): 60 s on one H200.", "r²SCAN+rVV10 single point of a molecule in our DFT code, with a search for lower electronic states (19 atoms): 207 s on 16 vCPUs (Intel Xeon).", "rev-vdW-DF2 single point of a molecule in our DFT code, with a search for lower electronic states (19 atoms): 66 s on 16 vCPUs (AMD EPYC 9755).", "RPBE single point of a molecule in our DFT code, with a search for lower electronic states (19 atoms): 39 s on 16 vCPUs (AMD EPYC 9755).", "HSE06-D3(BJ) single point of a molecule in our DFT code, with a search for lower electronic states (19 atoms): 149 s on 16 vCPUs (Intel Xeon).", "ωB97M-V single point of a molecule in our DFT code, with a search for lower electronic states (19 atoms): 203 s on 16 vCPUs (AMD EPYC).", "HSE06-D3(BJ) single point of a molecule in our DFT code, with a search for lower electronic states (5 atoms): 12 s on one H100.", "HSE06-D3(BJ) single point in our DFT code, with a search for lower electronic states (115 atoms): 547 s on 16 vCPUs (AMD EPYC).", "ωB97M-V single point in our DFT code, with a search for lower electronic states (115 atoms): 2,744 s on 16 vCPUs (AMD EPYC)."]}